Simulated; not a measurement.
{"formula": "Ag3Mg2F7", "space_group": "I4/mmm", "property": "infrared spectrum", "method": {"name": "r²SCAN, from the harmonic vibrations at Γ and the Born charges", "program": "dft", "known_error": "In our tests of r²SCAN on 200 measured infrared and Raman lines of 41 crystals, half of the frequencies were within 1.6% and nine in ten within 7%, soft ones worst, but no intensity was compared with a measurement."}, "notes": ["By symmetry, the optical modes are 4A1g + B1g + 5Eg, seen in Raman spectra alone; 5A2u + 6Eu, seen in infrared spectra alone; and B2u, seen in neither.", "Only a few kinds of bond are examined in naming a mode's motion, so it may also stretch others.", "The lines are at their harmonic, transverse frequencies. Stability away from Γ wasn't calculated. Intensities are areas, averaged over directions and for a mole of the formula as it's written. A relative one has the largest as 100, and is null where symmetry forbids the line. Brackets give the direction of the field that is absorbed. Only the main shares of the kinetic energy are given.", "The remaining notes are on the crystal's structure and ground state.", "r²SCAN puts Cu's and Ag's filled d levels too high, so such a compound's gap is typically 1 to 2 eV too narrow, and can close."], "caution": "Some of these results are doubtful; see the notes after them.", "values": {"infrared_active_lines": 11, "strongest_line_cm-1": 555, "its_intensity_km_per_mol": 676, "total_intensity_km_per_mol": 2741, "highest_polar_longitudinal_frequency_cm-1": 600, "lines": [{"frequency_cm-1": 38, "symmetry": "Eg", "relative_intensity": null, "raman_active": true, "kinetic_energy": "Ag 88%"}, {"frequency_cm-1": 48, "symmetry": "Eu (⊥ c)", "relative_intensity": 4, "raman_active": false, "kinetic_energy": "Ag 94%"}, {"frequency_cm-1": 72, "symmetry": "Eu (⊥ c)", "relative_intensity": 61, "raman_active": false, "kinetic_energy": "F 54%, Ag 38%"}, {"frequency_cm-1": 93, "symmetry": "A2u (∥ c)", "relative_intensity": 4, "raman_active": false, "kinetic_energy": "Ag 92%"}, {"frequency_cm-1": 97, "symmetry": "Eg", "relative_intensity": null, "raman_active": true, "kinetic_energy": "F 72%, Mg 16%"}, {"frequency_cm-1": 111, "symmetry": "A1g", "relative_intensity": null, "raman_active": true, "kinetic_energy": "Ag 98%"}, {"frequency_cm-1": 120, "symmetry": "Eu (⊥ c)", "relative_intensity": 0, "raman_active": false, "kinetic_energy": "F 93%"}, {"frequency_cm-1": 120, "symmetry": "Eg", "relative_intensity": null, "raman_active": true, "kinetic_energy": "F 99%"}, {"frequency_cm-1": 142, "symmetry": "A2u (∥ c)", "relative_intensity": 29, "raman_active": false, "kinetic_energy": "F 51%, Ag 40%"}, {"frequency_cm-1": 149, "symmetry": "B2u", "relative_intensity": null, "raman_active": false, "kinetic_energy": "F 100%"}, {"frequency_cm-1": 151, "symmetry": "B1g", "relative_intensity": null, "raman_active": true, "kinetic_energy": "F 100%"}, {"frequency_cm-1": 158, "symmetry": "Eu (⊥ c)", "relative_intensity": 1, "raman_active": false, "kinetic_energy": "F 99%"}, {"frequency_cm-1": 209, "symmetry": "A1g", "relative_intensity": null, "raman_active": true, "kinetic_energy": "F 72%, Mg 28%"}, {"frequency_cm-1": 249, "symmetry": "Eg", "relative_intensity": null, "raman_active": true, "kinetic_energy": "F 54%, Mg 46%"}, {"frequency_cm-1": 263, "symmetry": "Eu (⊥ c)", "relative_intensity": 95, "raman_active": false, "kinetic_energy": "F 57%, Mg 43%"}, {"frequency_cm-1": 307, "symmetry": "A2u (∥ c)", "relative_intensity": 45, "raman_active": false, "kinetic_energy": "F 51%, Mg 48%"}, {"frequency_cm-1": 357, "symmetry": "A1g", "relative_intensity": null, "raman_active": true, "kinetic_energy": "F 86%"}, {"frequency_cm-1": 434, "symmetry": "A2u (∥ c)", "relative_intensity": 24, "raman_active": false, "kinetic_energy": "F 93%", "motion": "stretches Mg–F"}, {"frequency_cm-1": 496, "symmetry": "A1g", "relative_intensity": null, "raman_active": true, "kinetic_energy": "Mg 59%, F 41%", "motion": "stretches Mg–F"}, {"frequency_cm-1": 504, "symmetry": "A2u (∥ c)", "relative_intensity": 42, "raman_active": false, "kinetic_energy": "F 72%, Mg 27%", "motion": "stretches Mg–F"}, {"frequency_cm-1": 554, "symmetry": "Eg", "relative_intensity": null, "raman_active": true, "kinetic_energy": "F 66%, Mg 34%", "motion": "stretches Mg–F"}, {"frequency_cm-1": 555, "symmetry": "Eu (⊥ c)", "relative_intensity": 100, "raman_active": false, "kinetic_energy": "F 66%, Mg 34%", "motion": "stretches Mg–F"}]}, "structure": {"cell": {"a": 3.895, "c": 20.02}, "sites": [["Ag", "2a", 0, 0, 0], ["Ag", "4e", 0, 0, 0.189], ["Mg", "4e", 0, 0, 0.4015], ["F", "2b", 0, 0, 0.5], ["F", "4e", 0, 0, 0.3032], ["F", "8g", 0, 0.5, 0.097]], "relaxed_in": "r²SCAN", "starting_structure": "a calculated one from the Alexandria database"}, "ground_state": {"method": "r²SCAN", "program": "dft", "energy_above_hull_meV_per_atom": 28, "magnetic_order": "none"}, "notes_on_the_results": {"notes": ["The second strongest line, at 263 cm⁻¹, is 95% as strong as the strongest, so a small error could make them change places.", "The Born charges, as means over directions and each element's atoms, are 1.42 for Ag, 2.06 for Mg and −1.20 for F."]}, "run_times": {"this_property": ["r²SCAN DFPT Γ-point phonons, permittivity and Born charges with their ground state (12 atoms, 100 k-points, further k-points of its own for the field's response): 47 s on 16 vCPUs (Intel Xeon)."]}}